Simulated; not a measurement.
{"formula": "La2FeN3", "space_group": "Immm", "property": "orbital make-up of the electronic states", "method": {"name": "r²SCAN, with Löwdin's projections of the states", "program": "our DFT code", "known_error": "In our tests on 61 crystals, our DFT code and VASP agreed within 0.05 eV on a centre and 1 point on a share nine times in ten, but another choice of orbitals often changes a share by 10 to 60% of itself, and typically moves a centre by 0.1 eV, or by 0.3 for an early metal's d and 0.7 for a metal's p."}, "notes": ["Our DFT code projects the states on free atoms' orbitals, made orthogonal by Löwdin's method, and our own script averages over energy, so counts and shares are approximate.", "A shell's centre is the mean energy of the middle 80% of its filled states, over all its element's atoms, and its marks are the means around their 10% and 90% points. Its count includes its share of the bonds, so a formally empty shell has one too.", "What a shell has below the lowest energy that is counted, as in the 2s bands of N, O and F, is left out, so its count can be short.", "Energies are from the valence-band top, and states are counted down to −12 eV. A shell may have gaps between its marks, so its centre is a mean and needn't be a level. Weight in a distant band can pull a mark far out, and the centre too.", "The shares of the highest filled and the lowest empty state are means over any states that are degenerate with them. Those within 0.3 eV can differ, since a flatter band nearby can outweigh that state.", "The rest of the states lies in shells that aren't named, such as most elements' outer s, or in no orbital, as between the atoms. Most metals' empty p shells aren't projected on, so their neighbours' counts and shares take in part of that weight.", "The d shell of La is wide enough to take in part of the neighbours' states, so its weight in the filled states can be too high.", "The f shell of La is empty in the free atom, so its count is mixed in from other states, and its weight in the filled states depends much on the projection.", "r²SCAN puts the empty f levels of La too low, so their share of the lowest empty states can be too high.", "The remaining notes are on the crystal's structure and ground state.", "r²SCAN can choose the wrong magnetic order, or give one to a crystal that really has none."], "caution": "The crystal's structure or ground state is in some doubt; see the notes after the results.", "values": {"filled_shells": {"La 5d": {"electrons_per_atom": 1.5, "centre_eV": -2.15, "lower_mark_eV": -4.2, "upper_mark_eV": -0.7}, "La 4f": {"electrons_per_atom": 0.2, "centre_eV": -1.41, "lower_mark_eV": -3.8, "upper_mark_eV": -0.3}, "Fe 3d": {"electrons_per_atom": 6.2, "centre_eV": -2.99, "lower_mark_eV": -4.8, "upper_mark_eV": -0.8}, "N 2p": {"electrons_per_atom": 4.0, "centre_eV": -2.15, "lower_mark_eV": -4.4, "upper_mark_eV": -0.5}}, "shares_within_0.3_eV_of_the_valence_band_top_percent": {"N 2p": 75, "Fe 3d": 8, "La 5d": 7, "La 4f": 6, "the rest": 4}, "shares_within_0.3_eV_of_the_conduction_band_bottom_percent": {"La 5d": 50, "N 2p": 19, "Fe 3d": 13, "La 4f": 8, "the rest": 9}, "shares_of_the_highest_filled_state_percent": {"N 2p": 86, "La 4f": 4, "Fe 3d": 3, "La 5d": 2, "the rest": 5}, "shares_of_the_lowest_empty_state_percent": {"La 5d": 54, "N 2p": 27, "La 4f": 9, "the rest": 10}}, "structure": {"cell": {"a": 3.696, "b": 3.811, "c": 12.719}, "sites": [["La", "4i", 0, 0, 0.3531], ["Fe", "2a", 0, 0, 0], ["N", "2d", 0.5, 0, 0.5], ["N", "4i", 0, 0, 0.1555]], "relaxed_in": "r²SCAN", "starting_structure": "a calculated one, made by putting other elements into a structure from the Materials Project or the Crystallography Open Database and relaxing it with the learned potential PET-OMat"}, "ground_state": {"method": "r²SCAN", "program": "our DFT code", "energy_above_hull_meV_per_atom": 0, "magnetic_order": "antiferromagnetic"}, "notes_on_the_results": {"notes": ["The remaining notes are on the crystal's structure and ground state.", "Without a U, the gap in r²SCAN of a compound with moments on an open d shell can be several times too narrow."]}, "run_times": {"this_property": ["Our DFT code, r²SCAN single point with density of states (12 atoms, 6×6×6 k-mesh, 1,584-point k-mesh for the density of states, spin-polarised): 47 s on 16 vCPUs (AMD EPYC)."]}}